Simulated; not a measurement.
{"material": "P6₃/mmc Mo₂GaC(0001) on Pm-3m LaMg(110)", "family": "joints between two conductors", "design": {"substrate": "LaMg", "film": "Mo2GaC", "fit": 1}, "method": "One abrupt interface between two stoichiometric slabs in vacuum, at 0 K, with the film strained to the substrate. Indices are on the axes of each space group's standard setting. Each crystal was relaxed beforehand in r²SCAN+rVV10 in VASP. The learned potential PET-MAD ranked its faces and endings, and with D3 chose the arrangement, and but for magnetic metals and some other magnets set the film's thinning and inner displacements and each slab's far face, which DFT holds as they are. r²SCAN+rVV10 in our DFT code (PAW, 480 eV, dipole correction) relaxed up to 6 Å on each side of the interface, and the same atoms of each slab alone, for up to three pairs of endings. The values are those of the pair with the highest work of separation less the cost of its two cuts, which is the potential's less what the bare slabs gain in DFT.", "check_against_measurements": {"summary": "The works were compared with published values for 30 pairs. The 6 pairs of solid elements, whose values rest on estimated surface energies, were 0.27 J/m² off (root mean square), but the 24 of a metal on a carbide, nitride or boride, mostly measured as liquid drops and then raised by 28% (the median by which the solid metals' calculated surface energies exceed their liquids' measured surface tensions), were 1.3 J/m² too high on average, and their differences hardly beat predicting none (1.15 against 1.26 J/m²). The work functions of 41 faces, nearly all of elements, were 0.31 eV off, and 0.11 eV too low on average. Works between other compounds, and the distance, are unchecked. About a fifth of the library was added after this comparison: most of its magnets, ordered alloys and semimetals, every crystal of over 24 atoms, and those with Pr, Nd or a noble gas.", "properties": {"work of separation": {"bar": "missed, with an error in a change of 1.18 J/m², against a bar of 0.45 and 1.44 for predicting no change", "least_change_taken_as_resolved": "1.45 J/m²"}, "contact potential": {"bar": "missed, with an error in a change of 0.41 eV, against a bar of 0.30 and 0.82 for predicting no change", "least_change_taken_as_resolved": "0.45 eV"}}}, "warnings": ["Nothing tests how far the two crystals would react in time, or whether this interface could be grown. Other faces, endings or oxygen contents can give very different values."], "substrate": {"formula": "LaMg", "space_group": "Pm-3m", "lattice_lengths_A": [3.963, 3.963, 3.963], "face": "(110)", "cells_in_the_ending": 1, "outer_planes_before_relaxing": "LaMg, LaMg at 2.8 Å", "on_the_relaxed_bare_face": "each element's outermost atom lies at a depth of 0.0 Å for Mg and 0.2 Å for La", "bare_work_function_eV": 3.4}, "film": {"formula": "Mo2GaC", "space_group": "P6_3/mmc", "lattice_lengths_A": [3.046, 3.046, 13.104], "face": "(0001)", "cells_in_the_ending": 1, "outer_planes_before_relaxing": "Mo, C at 1.2 Å, Mo at 2.3 Å", "on_the_relaxed_bare_face": "each element's outermost atom lies at a depth of 0.0 Å for Mo, 1.1 Å for C and 4.4 Å for Ga", "note": "The lattice lengths are the unstrained crystal's, and the bare levels the strained film's.", "bare_work_function_eV": 4.74}, "fit": "11 cells of Mo₂GaC(0001) on 4 of LaMg(110), with [5-4-10] along [001], in 88.9 Å² and 128 atoms; the film is strained by +3.5% and −2.9% in the plane and −0.3% along its normal", "values": {"work_of_separation_J_per_m2": 3.13, "shortest_distance_across_A": 2.76, "contact_potential_eV": 1.34}, "standard_errors": {}, "definitions": {"work_of_separation_J_per_m2": "The energy to part the interface into two relaxed slabs, with the film still strained.", "shortest_distance_across_A": "The shortest distance between an atom of the substrate and one of the film.", "contact_potential_eV": "The film's work function less the substrate's, on the bare faces that join."}, "search": ["the learned potential PET-MAD, with D3's dispersion, relaxed 32 placings of 2 pairs of endings, and has a work of separation of 3.43 J/m² for this one", "LaMg ends, before relaxing and in one cell of its face, in LaMg, LaMg at 2.8 Å", "Mo₂GaC ends, before relaxing and in one cell of its face, in Mo, C at 1.2 Å, Mo at 2.3 Å"], "other_endings": ["in the same DFT with Mo₂GaC ending in Ga, Mo at 2.1 Å, which ranks 0.04 J/m² behind: contact potential +1.35 eV and work of separation 3.13 J/m², with a bare work function of 4.74 eV for Mo₂GaC and Ga–Mg nearest across (its joined cell's furthest atom, of Ga, moved 2.64 Å; less sure, for a rearranged joined cell)", "another pair of endings ties with the first, in this ranking or in the potential's alone, so its values could have come first"], "bonding": "shortest distance across 2.76 Å (Mo–La, the film's atom first); contacts within 1.17 times their covalent radii and 0.7 Å of both atoms' shortest: Mo–La 12.4 per nm² at 2.76–3.50 Å, Mo–Mg 12.4 per nm² at 2.77–3.45 Å", "structure": {"cell_A": [[7.927, 0.0, 0.0], [0.0, 11.21, 0.0], [0.0, 0.0, 38.4]], "symbols": "La Mg La Mg La Mg La Mg La Mg La Mg La Mg La Mg La Mg La Mg La Mg La Mg La Mg La Mg La Mg La Mg La Mg La Mg La Mg La Mg Ga Mo C Mo Ga Mo C Mo Ga Mo C Mo Ga Mo C Mo Ga Mo C Mo Ga Mo C Mo Ga Mo C Mo Ga Mo C Mo Ga Mo C Mo Ga Mo C Mo Ga Mo C Mo Ga Mo C Mo Ga Mo C Mo Ga Mo C Mo Ga Mo C Mo Ga Mo C Mo Ga Mo C Mo Ga Mo C Mo Ga Mo C Mo Ga Mo C Mo Ga Mo C Mo Ga Mo C Mo", "substrate_atoms": 40, "positions_from_the_learned_potential_A": [[7.93, 11.2, 6.92], [1.98, 2.79, 6.93], [7.93, 2.8, 9.63], [1.99, 0.0, 9.6], [0.0, 0.0, 12.42], [1.98, 2.8, 12.42], [0.02, 2.79, 15.28], [2.05, 0.03, 15.22], [0.01, 0.2, 18.0], [2.48, 2.69, 18.16], [7.93, 5.6, 6.92], [1.98, 8.4, 6.93], [7.93, 8.41, 9.63], [1.99, 5.61, 9.6], [0.0, 5.61, 12.42], [1.98, 8.41, 12.42], [7.9, 8.51, 15.09], [1.9, 5.65, 15.19], [0.04, 5.29, 18.05], [1.54, 8.46, 18.1], [3.96, 11.2, 6.92], [5.94, 2.79, 6.93], [3.96, 2.8, 9.63], [5.95, 0.0, 9.6], [3.96, 0.0, 12.42], [5.95, 2.8, 12.42], [3.98, 2.87, 15.11], [5.89, 0.04, 15.19], [3.98, 10.87, 17.98], [5.65, 2.71, 18.16], [3.96, 5.6, 6.92], [5.94, 8.4, 6.93], [3.96, 8.41, 9.63], [5.95, 5.61, 9.6], [3.96, 5.61, 12.42], [5.95, 8.41, 12.42], [3.95, 8.39, 15.25], [6.04, 5.64, 15.22], [3.97, 5.93, 17.98], [6.24, 8.41, 18.12], [7.52, 2.6, 31.48], [6.31, 3.95, 29.4], [5.85, 2.24, 28.24], [7.56, 2.57, 27.06], [6.38, 3.93, 24.97], [7.55, 2.56, 22.9], [5.83, 2.28, 21.73], [6.32, 3.98, 20.62], [1.75, 4.64, 31.48], [0.55, 5.99, 29.4], [0.09, 4.28, 28.24], [1.79, 4.61, 27.06], [0.62, 5.97, 24.97], [1.78, 4.63, 22.88], [0.08, 4.28, 21.72], [0.57, 5.99, 20.6], [4.64, 3.62, 31.48], [3.43, 4.97, 29.4], [2.97, 3.26, 28.24], [4.67, 3.59, 27.06], [3.5, 4.95, 24.97], [4.64, 3.62, 22.9], [2.94, 3.21, 21.69], [3.42, 4.92, 20.57], [1.03, 7.69, 31.48], [7.76, 9.04, 29.4], [7.29, 7.34, 28.24], [1.07, 7.67, 27.06], [7.83, 9.02, 24.97], [1.09, 7.66, 22.87], [7.31, 7.36, 21.69], [7.79, 9.02, 20.52], [3.92, 6.68, 31.48], [2.71, 8.02, 29.4], [2.25, 6.32, 28.24], [3.95, 6.65, 27.06], [2.78, 8.0, 24.97], [3.96, 6.65, 22.87], [2.3, 6.31, 21.65], [2.76, 8.0, 20.55], [6.8, 5.66, 31.48], [5.59, 7.0, 29.4], [5.13, 5.3, 28.24], [6.83, 5.63, 27.06], [5.66, 6.98, 24.97], [6.83, 5.64, 22.9], [5.13, 5.31, 21.67], [5.65, 6.98, 20.57], [0.31, 10.75, 31.48], [7.03, 0.89, 29.4], [6.57, 10.39, 28.24], [0.35, 10.72, 27.06], [7.11, 0.87, 24.97], [0.37, 10.74, 22.85], [6.65, 10.37, 21.65], [6.98, 0.9, 20.58], [3.2, 9.73, 31.48], [1.99, 11.08, 29.4], [1.53, 9.38, 28.24], [3.23, 9.7, 27.06], [2.06, 11.06, 24.97], [3.25, 9.7, 22.86], [1.56, 9.35, 21.64], [2.02, 11.07, 20.53], [6.08, 8.71, 31.48], [4.87, 10.06, 29.4], [4.41, 8.36, 28.24], [6.11, 8.69, 27.06], [4.94, 10.04, 24.97], [6.11, 8.7, 22.87], [4.45, 8.33, 21.62], [4.95, 10.06, 20.57], [2.48, 1.58, 31.48], [1.27, 2.93, 29.4], [0.81, 1.22, 28.24], [2.51, 1.55, 27.06], [1.34, 2.91, 24.97], [2.5, 1.53, 22.89], [0.82, 1.21, 21.64], [1.23, 2.92, 20.6], [5.36, 0.56, 31.48], [4.15, 1.91, 29.4], [3.69, 0.2, 28.24], [5.39, 0.53, 27.06], [4.22, 1.89, 24.97], [5.4, 0.52, 22.88], [3.7, 0.19, 21.68], [4.16, 1.89, 20.57]], "relaxed_positions_A": [[7.93, 11.2, 6.92], [1.98, 2.79, 6.93], [7.93, 2.8, 9.63], [1.99, 0.0, 9.6], [0.0, 0.0, 12.42], [1.98, 2.8, 12.42], [0.0, 2.84, 15.29], [2.01, 0.08, 15.2], [0.01, 0.16, 18.03], [2.47, 2.65, 18.24], [7.93, 5.6, 6.92], [1.98, 8.4, 6.93], [7.93, 8.41, 9.63], [1.99, 5.61, 9.6], [0.0, 5.61, 12.42], [1.98, 8.41, 12.42], [7.9, 8.56, 15.16], [1.92, 5.7, 15.22], [-0.1, 5.31, 18.11], [1.51, 8.4, 18.19], [3.96, 11.2, 6.92], [5.94, 2.79, 6.93], [3.96, 2.8, 9.63], [5.95, 0.0, 9.6], [3.96, 0.0, 12.42], [5.95, 2.8, 12.42], [3.97, 2.88, 15.14], [5.91, 0.1, 15.19], [3.94, 10.87, 17.96], [5.62, 2.68, 18.22], [3.96, 5.6, 6.92], [5.94, 8.4, 6.93], [3.96, 8.41, 9.63], [5.95, 5.61, 9.6], [3.96, 5.61, 12.42], [5.95, 8.41, 12.42], [3.97, 8.44, 15.26], [5.99, 5.68, 15.22], [3.94, 5.92, 18.09], [6.21, 8.39, 18.24], [7.55, 2.57, 31.57], [6.35, 3.92, 29.48], [5.88, 2.22, 28.32], [7.59, 2.55, 27.15], [6.42, 3.9, 25.06], [7.56, 2.54, 23.01], [5.86, 2.24, 21.83], [6.37, 3.93, 20.69], [1.79, 4.61, 31.57], [0.58, 5.96, 29.48], [0.12, 4.25, 28.32], [1.82, 4.58, 27.15], [0.65, 5.94, 25.06], [1.81, 4.6, 23.01], [0.11, 4.27, 21.84], [0.62, 5.96, 20.69], [4.67, 3.59, 31.57], [3.46, 4.94, 29.48], [3.0, 3.24, 28.32], [4.71, 3.57, 27.15], [3.53, 4.92, 25.06], [4.67, 3.57, 23.0], [2.98, 3.19, 21.82], [3.45, 4.87, 20.69], [1.07, 7.67, 31.57], [7.79, 9.02, 29.48], [7.33, 7.31, 28.32], [1.1, 7.64, 27.15], [7.86, 9.0, 25.06], [1.1, 7.67, 22.96], [7.33, 7.32, 21.78], [7.81, 9.0, 20.61], [3.95, 6.65, 31.57], [2.74, 8.0, 29.48], [2.28, 6.29, 28.32], [3.99, 6.62, 27.15], [2.81, 7.98, 25.06], [3.99, 6.63, 22.98], [2.32, 6.29, 21.8], [2.79, 7.96, 20.65], [6.83, 5.63, 31.57], [5.63, 6.98, 29.48], [5.16, 5.27, 28.32], [6.87, 5.6, 27.15], [5.7, 6.96, 25.06], [6.85, 5.63, 23.0], [5.17, 5.26, 21.8], [5.66, 6.92, 20.66], [0.35, 10.73, 31.57], [7.07, 0.87, 29.48], [6.6, 10.37, 28.32], [0.38, 10.7, 27.15], [7.14, 0.84, 25.06], [0.39, 10.68, 22.95], [6.64, 10.35, 21.76], [7.03, 0.89, 20.69], [3.23, 9.71, 31.57], [2.02, 11.06, 29.48], [1.56, 9.35, 28.32], [3.26, 9.68, 27.15], [2.09, 11.04, 25.06], [3.25, 9.68, 22.95], [1.59, 9.35, 21.72], [2.03, 11.1, 20.58], [6.11, 8.69, 31.57], [4.91, 10.04, 29.48], [4.44, 8.33, 28.32], [6.15, 8.66, 27.15], [4.98, 10.02, 25.06], [6.14, 8.67, 22.96], [4.47, 8.3, 21.76], [4.95, 10.02, 20.65], [2.51, 1.56, 31.57], [1.3, 2.9, 29.48], [0.84, 1.2, 28.32], [2.54, 1.53, 27.15], [1.37, 2.88, 25.06], [2.52, 1.5, 22.99], [0.85, 1.17, 21.78], [1.25, 2.91, 20.71], [5.39, 0.54, 31.57], [4.18, 1.88, 29.48], [3.72, 0.18, 28.32], [5.43, 0.51, 27.15], [4.26, 1.86, 25.06], [5.41, 0.49, 22.98], [3.73, 0.16, 21.77], [4.19, 1.87, 20.66]], "largest_force_eV_per_A": 0.057}, "run_times": ["structure search with the learned potential PET-MAD and D3 (128 atoms): 157 s on 16 vCPUs (Intel Xeon).", "r²SCAN+rVV10 relaxation of a slab in our DFT code, 5 runs (40 to 128 atoms): 68 to 814 s each on 16 vCPUs (AMD EPYC, Intel Xeon).", "r²SCAN+rVV10 single point of a slab in our DFT code, 5 runs (40 to 128 atoms): 32 to 563 s each on 16 vCPUs (Intel Xeon)."]}